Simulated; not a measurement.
{"material": "PtTe₂ on Ge(001)", "family": "metallic compounds on silicon and germanium", "design": {"semiconductor": "Ge", "face": "(001)", "contact": "PtTe2"}, "name": "PtTe₂ on Ge(001)", "semiconductor": "Ge", "semiconductor_face": "(001)", "contact": "PtTe2", "contact_structure": "relaxed from COD 1537197", "contact_space_group": "P-3m1", "spin": "none, so any magnetic order is left out", "terminating_element": null, "segregated_element": null, "method": "Periodic cells of alternating semiconductor and contact, each with two interfaces and its own orientation of the contact, which takes the strain. The learned potential PET-MAD chose each cell's endings and arrangement. Our DFT code then relaxed all but the semiconductor's middle in r²SCAN (PAW, 480 eV). A barrier joins r²SCAN's Fermi level to the bulk's HSE06 band edges through the electrostatic potential in that middle, with spin–orbit coupling in the valence edge. It and the interface energy are means of the cell's two interfaces. The interface energy is against the bulk semiconductor and the strained contact, whose strain energy is the learned potential's, at the chemical potentials given, which are in the middle of any range that is left free, and against the pure element for any added atoms. That with no reservoir has each cell at the potentials that favour it least, of those that the two crystals allow. A relaxation has settled once its forces are under 0.12 eV/Å and the next step promises under 0.03 eV, or once they are under 0.35 eV/Å and two steps have gained under 0.03 eV.", "check_against_measurements": {"summary": "This method failed its comparison with measurements on such contacts. Against published barriers of 12 compound contacts on Si and Ge, half of them sputtered nitrides and most with one reading, it was 0.30 eV off (root mean square). The difference between two contacts was 0.36 eV off, which is worse than the 0.26 eV of predicting none, and had the right sign in only 7 of 18 pairs that differ by 0.2 eV or more. Three of the nitrides, including the worst miss, had an amorphous layer at the interface, which the calculation lacks, but it fails without them too. SiGe and interface energies are unchecked. So these values are this method's, and aren't known to be a real contact's.", "properties": {}}, "known_limit": "In the comparison with measurements, six of the seven contacts on Ge whose electron barriers were calculated under 0.35 eV measure 0.49 to 0.60 eV. So a low calculated electron barrier on Ge, or a high one for holes, is probably not a real contact's.", "notes": ["every interface is clean and at 0 K; the search lets the outer 3 to 4 Å of each crystal mix, which for a reactive metal can take up most or all of the contact, as that may be only 11 Å thick", "the search is short and can miss the lowest arrangement, and the barriers have no image lowering or band bending", "the k-mesh is shifted to leave out the zone's centre, so states at a band's very edge aren't sampled; a negative barrier means that the Fermi level lies in the band, and its size is rough", "VASP supplied the band edges' small steps from the k-mesh to the true extrema, and the spin–orbit shift"], "caution": "Some of these results are doubtful; see the notes after them.", "electron_barrier_eV": 0.43, "hole_barrier_eV": 0.22, "hse06_band_gap_eV": 0.65, "interface_energy_J_per_m2": 0.72, "interface_energy_with_no_reservoir_J_per_m2": 0.83, "values_are": "means over the cells", "cells_without_a_result": 0, "barrier_standard_error_eV": 0.08, "barrier_standard_error_is": "from the difference between a cell's two interfaces", "chemical_potentials_against_the_elements_eV": {"Ge": 0.0, "Pt": -0.64, "Te": -0.32}, "cells": [{"contact_face": "(01-11)", "contact_strains_percent": [4.5, -2.8], "area_angstrom2": 80.5, "formula": "Ge80Pt15Te30", "electron_barrier_eV": 0.51, "hole_barrier_eV": 0.15, "interface_energy_J_per_m2": 0.52, "k_mesh": [4, 4, 1], "largest_force_eV_per_angstrom": 0.044, "relaxation_settled": true, "thickest_mixed_layer_angstrom": 0.0, "contact_atoms": 45, "contact_atoms_over_3.6_angstrom_from_the_semiconductors": 31, "structure_from_the_learned_potential": {"lattice_angstrom": [[4.013, 8.027, 0.0], [-8.027, 4.013, 0.0], [-0.948, 3.86, 38.143]], "species": ["Pt", "Te", "Te", "Pt", "Pt", "Te", "Te", "Te", "Te", "Pt", "Pt", "Te", "Te", "Pt", "Te", "Ge", "Ge", "Ge", "Ge", "Ge", "Ge", "Ge", "Ge", "Ge", "Ge", "Ge", "Ge", "Ge", "Ge", "Ge", "Ge", "Ge", "Ge", "Ge", "Ge", "Ge", "Ge", "Ge", "Ge", "Ge", "Ge", "Ge", "Ge", "Ge", "Ge", "Ge", "Ge", "Ge", "Ge", "Ge", "Ge", "Ge", "Ge", "Ge", "Ge", "Ge", "Ge", "Ge", "Ge", "Ge", "Ge", "Ge", "Ge", "Ge", "Ge", "Ge", "Ge", "Ge", "Ge", "Ge", "Ge", "Ge", "Ge", "Ge", "Ge", "Ge", "Ge", "Ge", "Ge", "Ge", "Ge", "Ge", "Ge", "Ge", "Ge", "Ge", "Ge", "Ge", "Ge", "Ge", "Ge", "Ge", "Ge", "Ge", "Ge", "Pt", "Te", "Te", "Pt", "Te", "Pt", "Te", "Te", "Te", "Te", "Pt", "Pt", "Pt", "Te", "Te", "Te", "Te", "Te", "Te", "Te", "Te", "Pt", "Pt", "Pt", "Te", "Te", "Te", "Te", "Te", "Te"], "cartesian_positions_angstrom": [[1.923, 9.428, -16.817], [-0.622, 3.699, -16.564], [-0.636, 10.41, -16.522], [-2.077, 8.104, -16.777], [-6.079, 6.764, -16.815], [-4.632, 9.067, -16.494], [-3.123, 4.744, -13.723], [-2.087, 1.348, -14.132], [-2.036, 8.157, -14.066], [-0.559, 10.454, -13.768], [-0.554, 3.53, -13.829], [-5.978, 6.75, -14.132], [-3.17, 11.438, -13.397], [-4.59, 9.082, -13.76], [0.772, 5.923, -13.562], [-4.048, 9.757, -11.429], [-4.144, 2.561, -11.313], [-3.964, 5.097, -11.194], [-0.101, 2.945, -11.412], [0.11, 5.416, -11.037], [-2.019, 5.96, -9.925], [-2.038, 2.144, -10.045], [-2.079, 9.987, -9.964], [-6.071, 6.082, -10.179], [2.113, 6.056, -9.851], [2.022, 8.142, -8.588], [-1.993, 8.006, -8.537], [-6.155, 4.067, -8.634], [-5.894, 7.99, -8.532], [-1.998, 4.011, -8.437], [0.025, 8.037, -7.135], [-4.098, 4.024, -7.151], [3.978, 8.072, -7.101], [0.071, 4.0, -7.106], [-3.956, 7.994, -7.06], [-0.016, 10.048, -5.702], [-4.016, 5.989, -5.669], [-4.014, 10.047, -5.692], [0.007, 2.023, -5.662], [0.018, 6.023, -5.696], [2.007, 6.02, -4.257], [-2.007, 2.007, -4.257], [-2.007, 6.02, -4.257], [-2.007, 10.033, -4.257], [-6.02, 6.02, -4.257], [2.007, 8.027, -2.838], [-2.007, 4.013, -2.838], [-2.007, 8.027, -2.838], [-6.02, 4.013, -2.838], [-6.02, 8.027, -2.838], [-4.013, 8.027, -1.419], [0.0, 0.0, -1.419], [0.0, 4.013, -1.419], [0.0, 8.027, -1.419], [-4.013, 4.013, -1.419], [-4.013, 10.033, 0.0], [0.0, 2.007, 0.0], [0.0, 6.02, 0.0], [0.0, 10.033, 0.0], [-4.013, 6.02, 0.0], [-2.007, 6.02, 1.419], [-2.007, 10.033, 1.419], [-6.02, 6.02, 1.419], [2.007, 6.02, 1.419], [-2.007, 2.007, 1.419], [-2.007, 8.027, 2.838], [-6.02, 4.013, 2.838], [-6.02, 8.027, 2.838], [2.007, 8.027, 2.838], [-2.007, 4.013, 2.838], [0.0, 4.013, 4.257], [0.0, 8.027, 4.257], [-4.013, 4.013, 4.257], [-4.013, 8.027, 4.257], [0.0, 0.0, 4.257], [0.083, 6.011, 5.708], [-0.023, 10.029, 5.703], [-4.077, 6.033, 5.678], [-3.975, 10.008, 5.679], [-0.058, 2.025, 5.654], [-6.137, 6.058, 7.109], [-2.009, 6.028, 7.009], [2.138, 5.976, 7.201], [-2.018, 9.928, 7.163], [-2.026, 2.03, 7.119], [-6.12, 3.981, 8.429], [-5.961, 7.973, 8.746], [2.079, 8.074, 8.542], [-1.971, 7.894, 8.616], [-1.991, 4.08, 8.5], [-4.12, 4.62, 9.619], [-3.908, 7.092, 9.985], [-0.043, 4.934, 9.768], [0.039, 0.284, 10.004], [0.133, 7.469, 9.888], [0.582, 0.966, 12.336], [-4.779, 4.128, 12.145], [1.968, 3.302, 12.701], [-3.455, 6.523, 12.404], [-1.972, 1.892, 12.639], [0.561, 7.619, 12.34], [3.177, 6.633, 11.974], [-1.921, 8.706, 12.702], [-0.89, 5.306, 12.297], [0.629, 0.989, 15.072], [2.074, 3.292, 15.384], [-1.928, 1.95, 15.348], [-1.915, 8.656, 15.386], [-3.382, 6.358, 15.14], [0.643, 7.67, 15.096], [-0.475, 4.257, 15.684], [3.545, 5.6, 15.654], [-4.471, 2.926, 15.668], [2.085, 3.319, 18.08], [-1.93, 8.668, 18.076], [-1.93, 1.973, 18.053], [-0.471, 4.276, 18.365], [3.544, 5.626, 18.347], [-4.483, 2.944, 18.356], [-3.023, 5.248, 18.638], [0.988, 6.585, 18.634], [0.99, -0.098, 18.664], [-0.472, 4.303, 21.06], [3.548, 5.645, 21.03], [-4.495, 2.963, 21.047]]}, "structure_relaxed_in_r2scan": {"lattice_angstrom": [[4.013, 8.027, 0.0], [-8.027, 4.013, 0.0], [-0.96, 3.933, 38.088]], "species": ["Pt", "Te", "Te", "Pt", "Pt", "Te", "Te", "Te", "Te", "Pt", "Pt", "Te", "Te", "Pt", "Te", "Ge", "Ge", "Ge", "Ge", "Ge", "Ge", "Ge", "Ge", "Ge", "Ge", "Ge", "Ge", "Ge", "Ge", "Ge", "Ge", "Ge", "Ge", "Ge", "Ge", "Ge", "Ge", "Ge", "Ge", "Ge", "Ge", "Ge", "Ge", "Ge", "Ge", "Ge", "Ge", "Ge", "Ge", "Ge", "Ge", "Ge", "Ge", "Ge", "Ge", "Ge", "Ge", "Ge", "Ge", "Ge", "Ge", "Ge", "Ge", "Ge", "Ge", "Ge", "Ge", "Ge", "Ge", "Ge", "Ge", "Ge", "Ge", "Ge", "Ge", "Ge", "Ge", "Ge", "Ge", "Ge", "Ge", "Ge", "Ge", "Ge", "Ge", "Ge", "Ge", "Ge", "Ge", "Ge", "Ge", "Ge", "Ge", "Ge", "Ge", "Pt", "Te", "Te", "Pt", "Te", "Pt", "Te", "Te", "Te", "Te", "Pt", "Pt", "Pt", "Te", "Te", "Te", "Te", "Te", "Te", "Te", "Te", "Pt", "Pt", "Pt", "Te", "Te", "Te", "Te", "Te", "Te"], "cartesian_positions_angstrom": [[1.923, 9.374, -16.768], [-0.636, 3.672, -16.522], [-0.648, 10.389, -16.484], [-2.076, 8.064, -16.743], [-6.071, 6.725, -16.762], [-4.64, 9.063, -16.471], [-3.129, 4.746, -13.69], [-2.079, 1.329, -14.078], [-2.036, 8.11, -14.03], [-0.542, 10.445, -13.756], [-0.541, 3.516, -13.808], [-5.976, 6.711, -14.078], [-3.163, 11.426, -13.377], [-4.58, 9.054, -13.756], [0.789, 5.888, -13.535], [-4.058, 9.752, -11.414], [-4.156, 2.593, -11.294], [-3.975, 5.126, -11.162], [-0.113, 2.971, -11.379], [0.116, 5.428, -10.988], [-2.024, 5.981, -9.916], [-2.047, 2.131, -10.044], [-2.079, 9.977, -9.948], [-6.09, 6.08, -10.162], [2.118, 6.08, -9.821], [2.022, 8.153, -8.554], [-1.997, 8.005, -8.516], [-6.159, 4.06, -8.616], [-5.906, 7.988, -8.525], [-2.006, 4.009, -8.442], [0.018, 8.04, -7.122], [-4.096, 4.028, -7.15], [3.98, 8.075, -7.083], [0.059, 4.001, -7.111], [-3.967, 7.999, -7.057], [-0.017, 10.049, -5.7], [-4.019, 5.994, -5.667], [-4.015, 10.046, -5.687], [0.009, 2.029, -5.658], [0.016, 6.023, -5.697], [2.007, 6.02, -4.257], [-2.007, 2.007, -4.257], [-2.007, 6.02, -4.257], [-2.007, 10.033, -4.257], [-6.02, 6.02, -4.257], [2.007, 8.027, -2.838], [-2.007, 4.013, -2.838], [-2.007, 8.027, -2.838], [-6.02, 4.013, -2.838], [-6.02, 8.027, -2.838], [-4.013, 8.027, -1.419], [0.0, 0.0, -1.419], [0.0, 4.013, -1.419], [0.0, 8.027, -1.419], [-4.013, 4.013, -1.419], [-4.013, 10.033, 0.0], [0.0, 2.007, 0.0], [0.0, 6.02, 0.0], [0.0, 10.033, 0.0], [-4.013, 6.02, 0.0], [-2.007, 6.02, 1.419], [-2.007, 10.033, 1.419], [-6.02, 6.02, 1.419], [2.007, 6.02, 1.419], [-2.007, 2.007, 1.419], [-2.007, 8.027, 2.838], [-6.02, 4.013, 2.838], [-6.02, 8.027, 2.838], [2.007, 8.027, 2.838], [-2.007, 4.013, 2.838], [0.0, 4.013, 4.257], [0.0, 8.027, 4.257], [-4.013, 4.013, 4.257], [-4.013, 8.027, 4.257], [0.0, 0.0, 4.257], [0.08, 6.011, 5.71], [-0.017, 10.028, 5.693], [-4.064, 6.034, 5.684], [-3.977, 10.008, 5.669], [-0.046, 2.024, 5.652], [-6.123, 6.058, 7.106], [-2.001, 6.027, 7.018], [2.14, 5.982, 7.189], [-2.015, 9.916, 7.135], [-2.022, 2.029, 7.1], [-6.123, 3.958, 8.408], [-5.943, 7.973, 8.737], [2.08, 8.084, 8.531], [-1.96, 7.906, 8.62], [-1.984, 4.058, 8.496], [-4.121, 4.613, 9.575], [-3.894, 7.071, 9.96], [-0.031, 4.909, 9.745], [0.048, 0.286, 9.997], [0.146, 7.443, 9.878], [0.575, 0.986, 12.339], [-4.794, 4.153, 12.122], [1.971, 3.329, 12.668], [-3.464, 6.525, 12.391], [-1.968, 1.928, 12.621], [0.549, 7.619, 12.34], [3.171, 6.639, 11.964], [-1.925, 8.711, 12.667], [-0.877, 5.291, 12.275], [0.64, 0.966, 15.055], [2.071, 3.302, 15.354], [-1.924, 1.962, 15.336], [-1.91, 8.679, 15.36], [-3.364, 6.357, 15.104], [0.661, 7.666, 15.068], [-0.472, 4.282, 15.685], [3.543, 5.637, 15.63], [-4.471, 2.955, 15.658], [2.08, 3.32, 18.045], [-1.932, 8.673, 18.042], [-1.93, 1.977, 18.041], [-0.468, 4.287, 18.367], [3.54, 5.643, 18.324], [-4.484, 2.958, 18.346], [-3.023, 5.269, 18.642], [0.991, 6.609, 18.639], [0.988, -0.075, 18.644], [-0.474, 4.304, 21.06], [3.541, 5.658, 21.006], [-4.5, 2.971, 21.033]]}}, {"contact_face": "(10-11)", "contact_strains_percent": [4.5, -2.8], "area_angstrom2": 80.5, "formula": "Ge79Pt12Te30", "electron_barrier_eV": 0.35, "hole_barrier_eV": 0.31, "interface_energy_J_per_m2": 0.75, "k_mesh": [4, 4, 1], "largest_force_eV_per_angstrom": 0.088, "relaxation_settled": true, "thickest_mixed_layer_angstrom": 0.0, "contact_atoms": 42, "contact_atoms_over_3.6_angstrom_from_the_semiconductors": 30, "structure_from_the_learned_potential": {"lattice_angstrom": [[4.013, 8.027, 0.0], [-8.027, 4.013, 0.0], [1.187, 4.374, 37.401]], "species": ["Te", "Te", "Te", "Pt", "Pt", "Pt", "Te", "Te", "Te", "Te", "Te", "Te", "Ge", "Ge", "Ge", "Ge", "Ge", "Ge", "Ge", "Ge", "Ge", "Ge", "Ge", "Ge", "Ge", "Ge", "Ge", "Ge", "Ge", "Ge", "Ge", "Ge", "Ge", "Ge", "Ge", "Ge", "Ge", "Ge", "Ge", "Ge", "Ge", "Ge", "Ge", "Ge", "Ge", "Ge", "Ge", "Ge", "Ge", "Ge", "Ge", "Ge", "Ge", "Ge", "Ge", "Ge", "Ge", "Ge", "Ge", "Ge", "Ge", "Ge", "Ge", "Ge", "Ge", "Ge", "Ge", "Ge", "Ge", "Ge", "Ge", "Ge", "Ge", "Ge", "Ge", "Ge", "Ge", "Ge", "Ge", "Ge", "Ge", "Ge", "Ge", "Ge", "Ge", "Ge", "Ge", "Ge", "Ge", "Ge", "Ge", "Te", "Te", "Te", "Te", "Te", "Te", "Pt", "Pt", "Pt", "Te", "Te", "Te", "Te", "Te", "Te", "Pt", "Pt", "Pt", "Te", "Te", "Te", "Te", "Te", "Te", "Pt", "Pt", "Pt", "Te", "Te", "Te"], "cartesian_positions_angstrom": [[-1.706, 6.827, -16.454], [-5.771, 5.565, -16.456], [2.246, 8.23, -16.439], [-2.474, 9.13, -15.102], [-2.519, 2.489, -15.069], [1.544, 3.758, -15.086], [-3.324, 5.068, -13.958], [0.802, 6.024, -13.803], [-0.135, 2.025, -13.76], [-4.22, 7.871, -13.557], [-0.295, 9.268, -13.463], [-4.039, 10.498, -11.511], [-4.002, 5.088, -11.408], [0.083, 5.31, -11.375], [-0.038, 2.787, -11.272], [-4.12, 2.602, -11.19], [-6.006, 5.988, -10.11], [-2.002, 5.878, -10.106], [-2.035, 2.076, -9.971], [1.979, 5.978, -9.917], [-2.062, 10.092, -9.838], [-2.02, 7.936, -8.646], [1.972, 8.048, -8.574], [-5.883, 7.95, -8.561], [-6.092, 4.095, -8.481], [-1.989, 4.023, -8.468], [-0.032, 8.029, -7.157], [0.08, 4.004, -7.128], [-3.942, 7.994, -7.1], [3.948, 8.056, -7.087], [-4.034, 4.045, -7.087], [-0.014, 10.035, -5.697], [-4.007, 6.021, -5.653], [-4.009, 10.031, -5.693], [-0.003, 2.027, -5.669], [0.011, 6.023, -5.702], [2.007, 6.02, -4.257], [-2.007, 2.007, -4.257], [-2.007, 6.02, -4.257], [-2.007, 10.033, -4.257], [-6.02, 6.02, -4.257], [2.007, 8.027, -2.838], [-2.007, 4.013, -2.838], [-2.007, 8.027, -2.838], [-6.02, 4.013, -2.838], [-6.02, 8.027, -2.838], [-4.013, 8.027, -1.419], [0.0, 0.0, -1.419], [0.0, 4.013, -1.419], [0.0, 8.027, -1.419], [-4.013, 4.013, -1.419], [-4.013, 10.033, 0.0], [0.0, 2.007, 0.0], [0.0, 6.02, 0.0], [0.0, 10.033, 0.0], [-4.013, 6.02, 0.0], [-2.007, 6.02, 1.419], [-2.007, 10.033, 1.419], [-6.02, 6.02, 1.419], [2.007, 6.02, 1.419], [-2.007, 2.007, 1.419], [-2.007, 8.027, 2.838], [-6.02, 4.013, 2.838], [-6.02, 8.027, 2.838], [2.007, 8.027, 2.838], [-2.007, 4.013, 2.838], [0.0, 4.013, 4.257], [0.0, 8.027, 4.257], [-4.013, 4.013, 4.257], [-4.013, 8.027, 4.257], [0.0, 0.0, 4.257], [0.064, 6.008, 5.671], [0.015, 10.042, 5.724], [-4.095, 6.02, 5.691], [-3.965, 10.022, 5.666], [-0.076, 2.02, 5.669], [-2.003, 5.979, 6.992], [2.108, 6.007, 7.122], [-2.0, 10.024, 7.148], [-6.166, 6.041, 7.14], [-2.003, 2.071, 7.203], [2.128, 8.035, 8.536], [-1.954, 7.93, 8.457], [-6.039, 4.011, 8.569], [-1.949, 4.13, 8.637], [1.959, 4.031, 8.652], [-3.972, 7.144, 9.644], [0.1, 7.422, 9.721], [-4.051, 4.641, 9.863], [-7.985, 3.961, 10.123], [-0.002, 4.94, 10.034], [0.142, 2.07, 11.742], [-4.889, 10.589, 12.208], [0.125, 8.859, 11.913], [-3.838, 7.741, 12.15], [-4.738, 3.971, 12.327], [-0.838, 5.075, 12.565], [2.405, 8.9, 13.437], [-5.615, 6.231, 13.467], [-1.537, 7.511, 13.566], [-2.33, 3.135, 14.805], [1.684, 4.47, 14.789], [-2.281, 9.807, 14.845], [-7.454, 5.056, 15.111], [-3.415, 6.368, 15.236], [0.652, 7.728, 15.198], [-4.144, 8.639, 16.468], [-0.121, 9.971, 16.478], [-0.148, 3.287, 16.434], [-4.911, 4.24, 17.686], [-0.936, 5.584, 17.639], [3.109, 6.91, 17.684], [-5.997, 7.51, 18.111], [-1.954, 8.822, 18.158], [-1.958, 2.148, 18.11], [-2.726, 11.128, 19.356], [-2.745, 4.433, 19.342], [1.242, 5.785, 19.327], [-3.515, 6.68, 20.694], [0.482, 8.039, 20.674], [-7.456, 5.367, 20.695]]}, "structure_relaxed_in_r2scan": {"lattice_angstrom": [[4.013, 8.027, 0.0], [-8.027, 4.013, 0.0], [1.202, 4.364, 37.352]], "species": ["Te", "Te", "Te", "Pt", "Pt", "Pt", "Te", "Te", "Te", "Te", "Te", "Te", "Ge", "Ge", "Ge", "Ge", "Ge", "Ge", "Ge", "Ge", "Ge", "Ge", "Ge", "Ge", "Ge", "Ge", "Ge", "Ge", "Ge", "Ge", "Ge", "Ge", "Ge", "Ge", "Ge", "Ge", "Ge", "Ge", "Ge", "Ge", "Ge", "Ge", "Ge", "Ge", "Ge", "Ge", "Ge", "Ge", "Ge", "Ge", "Ge", "Ge", "Ge", "Ge", "Ge", "Ge", "Ge", "Ge", "Ge", "Ge", "Ge", "Ge", "Ge", "Ge", "Ge", "Ge", "Ge", "Ge", "Ge", "Ge", "Ge", "Ge", "Ge", "Ge", "Ge", "Ge", "Ge", "Ge", "Ge", "Ge", "Ge", "Ge", "Ge", "Ge", "Ge", "Ge", "Ge", "Ge", "Ge", "Ge", "Ge", "Te", "Te", "Te", "Te", "Te", "Te", "Pt", "Pt", "Pt", "Te", "Te", "Te", "Te", "Te", "Te", "Pt", "Pt", "Pt", "Te", "Te", "Te", "Te", "Te", "Te", "Pt", "Pt", "Pt", "Te", "Te", "Te"], "cartesian_positions_angstrom": [[-1.7, 6.811, -16.407], [-5.783, 5.56, -16.423], [2.261, 8.215, -16.435], [-2.488, 9.089, -15.089], [-2.552, 2.457, -15.03], [1.516, 3.73, -15.082], [-3.342, 5.049, -13.94], [0.822, 5.992, -13.756], [-0.163, 2.024, -13.732], [-4.268, 7.871, -13.552], [-0.32, 9.267, -13.417], [-4.026, 10.546, -11.46], [-3.996, 5.108, -11.384], [0.088, 5.29, -11.339], [-0.034, 2.768, -11.239], [-4.114, 2.614, -11.169], [-6.002, 5.982, -10.086], [-2.003, 5.888, -10.09], [-2.031, 2.074, -9.95], [1.981, 5.983, -9.891], [-2.055, 10.094, -9.814], [-2.017, 7.941, -8.627], [1.97, 8.047, -8.56], [-5.887, 7.952, -8.541], [-6.076, 4.088, -8.458], [-1.996, 4.028, -8.456], [-0.03, 8.034, -7.143], [0.068, 4.0, -7.128], [-3.947, 7.994, -7.087], [3.955, 8.049, -7.085], [-4.028, 4.048, -7.074], [-0.016, 10.035, -5.692], [-4.005, 6.023, -5.648], [-4.008, 10.031, -5.69], [-0.005, 2.021, -5.67], [0.012, 6.021, -5.703], [2.007, 6.02, -4.257], [-2.007, 2.007, -4.257], [-2.007, 6.02, -4.257], [-2.007, 10.033, -4.257], [-6.02, 6.02, -4.257], [2.007, 8.027, -2.838], [-2.007, 4.013, -2.838], [-2.007, 8.027, -2.838], [-6.02, 4.013, -2.838], [-6.02, 8.027, -2.838], [-4.013, 8.027, -1.419], [0.0, 0.0, -1.419], [0.0, 4.013, -1.419], [0.0, 8.027, -1.419], [-4.013, 4.013, -1.419], [-4.013, 10.033, 0.0], [0.0, 2.007, 0.0], [0.0, 6.02, 0.0], [0.0, 10.033, 0.0], [-4.013, 6.02, 0.0], [-2.007, 6.02, 1.419], [-2.007, 10.033, 1.419], [-6.02, 6.02, 1.419], [2.007, 6.02, 1.419], [-2.007, 2.007, 1.419], [-2.007, 8.027, 2.838], [-6.02, 4.013, 2.838], [-6.02, 8.027, 2.838], [2.007, 8.027, 2.838], [-2.007, 4.013, 2.838], [0.0, 4.013, 4.257], [0.0, 8.027, 4.257], [-4.013, 4.013, 4.257], [-4.013, 8.027, 4.257], [0.0, 0.0, 4.257], [0.06, 6.008, 5.672], [0.005, 10.043, 5.713], [-4.076, 6.022, 5.69], [-3.96, 10.023, 5.661], [-0.062, 2.019, 5.665], [-1.997, 5.983, 6.994], [2.112, 6.004, 7.099], [-2.0, 10.012, 7.147], [-6.147, 6.04, 7.122], [-2.01, 2.074, 7.168], [2.103, 8.044, 8.484], [-1.946, 7.926, 8.476], [-6.023, 4.012, 8.546], [-1.943, 4.118, 8.609], [1.985, 4.031, 8.629], [-3.962, 7.154, 9.658], [0.117, 7.372, 9.719], [-4.037, 4.651, 9.834], [-8.006, 4.075, 10.038], [-0.001, 4.862, 10.006], [0.097, 2.143, 11.732], [-4.822, 10.686, 12.105], [0.142, 8.857, 11.891], [-3.848, 7.74, 12.174], [-4.797, 3.984, 12.275], [-0.904, 5.101, 12.525], [2.399, 8.894, 13.422], [-5.601, 6.223, 13.484], [-1.524, 7.533, 13.577], [-2.333, 3.131, 14.775], [1.694, 4.439, 14.794], [-2.294, 9.818, 14.851], [-7.454, 5.042, 15.097], [-3.37, 6.36, 15.246], [0.651, 7.725, 15.194], [-4.142, 8.625, 16.474], [-0.126, 9.969, 16.478], [-0.154, 3.276, 16.428], [-4.921, 4.24, 17.677], [-0.948, 5.604, 17.61], [3.102, 6.921, 17.676], [-6.004, 7.493, 18.109], [-1.959, 8.798, 18.138], [-1.963, 2.145, 18.099], [-2.722, 11.111, 19.341], [-2.742, 4.426, 19.31], [1.241, 5.778, 19.294], [-3.502, 6.656, 20.679], [0.442, 8.031, 20.654], [-7.463, 5.341, 20.678]]}}, {"contact_face": "(10-10)", "contact_strains_percent": [5.2, 3.0], "area_angstrom2": 96.6, "formula": "Ge114Pt12Te32", "electron_barrier_eV": 0.51, "hole_barrier_eV": 0.14, "interface_energy_J_per_m2": 0.8, "k_mesh": [6, 2, 1], "largest_force_eV_per_angstrom": 0.09, "relaxation_settled": true, "thickest_mixed_layer_angstrom": 0.0, "contact_atoms": 44, "contact_atoms_over_3.6_angstrom_from_the_semiconductors": 30, "structure_from_the_learned_potential": {"lattice_angstrom": [[4.013, 4.013, 0.0], [-12.04, 12.04, 0.0], [-5.368, 4.641, 40.113]], "species": ["Pt", "Pt", "Pt", "Pt", "Te", "Te", "Te", "Te", "Te", "Te", "Te", "Te", "Ge", "Ge", "Ge", "Ge", "Ge", "Ge", "Ge", "Ge", "Ge", "Ge", "Ge", "Ge", "Ge", "Ge", "Ge", "Ge", "Ge", "Ge", "Ge", "Ge", "Ge", "Ge", "Ge", "Ge", "Ge", "Ge", "Ge", "Ge", "Ge", "Ge", "Ge", "Ge", "Ge", "Ge", "Ge", "Ge", "Ge", "Ge", "Ge", "Ge", "Ge", "Ge", "Ge", "Ge", "Ge", "Ge", "Ge", "Ge", "Ge", "Ge", "Ge", "Ge", "Ge", "Ge", "Ge", "Ge", "Ge", "Ge", "Ge", "Ge", "Ge", "Ge", "Ge", "Ge", "Ge", "Ge", "Ge", "Ge", "Ge", "Ge", "Ge", "Ge", "Ge", "Ge", "Ge", "Ge", "Ge", "Ge", "Ge", "Ge", "Ge", "Ge", "Ge", "Ge", "Ge", "Ge", "Ge", "Ge", "Ge", "Ge", "Ge", "Ge", "Ge", "Ge", "Ge", "Ge", "Ge", "Ge", "Ge", "Ge", "Ge", "Ge", "Ge", "Ge", "Ge", "Ge", "Ge", "Ge", "Ge", "Ge", "Ge", "Ge", "Ge", "Ge", "Te", "Te", "Te", "Te", "Te", "Te", "Te", "Te", "Pt", "Pt", "Pt", "Pt", "Te", "Te", "Te", "Te", "Te", "Te", "Te", "Te", "Pt", "Pt", "Pt", "Pt", "Te", "Te", "Te", "Te", "Te", "Te", "Te", "Te"], "cartesian_positions_angstrom": [[-5.509, 7.636, -16.696], [-2.52, 4.609, -16.671], [-8.618, 10.452, -16.597], [0.43, 1.479, -16.549], [-6.073, 10.166, -15.64], [-3.026, 7.217, -15.675], [-9.071, 12.918, -15.524], [-0.133, 3.97, -15.475], [0.059, 7.358, -14.832], [3.139, 4.216, -14.583], [-5.862, 13.147, -14.574], [-6.231, 6.819, -14.295], [-4.033, 7.842, -13.12], [-8.936, 12.159, -12.858], [-4.101, 12.113, -12.914], [-0.586, 3.978, -12.732], [-11.426, 12.091, -12.507], [-3.105, 3.976, -12.522], [-4.168, 9.961, -11.594], [-8.042, 10.149, -11.528], [-3.886, 6.033, -11.425], [-8.102, 14.042, -11.385], [0.094, 5.972, -11.35], [0.034, 2.06, -11.267], [-2.05, 10.015, -10.149], [-6.025, 13.962, -10.028], [-6.067, 10.064, -10.025], [-1.941, 6.106, -9.928], [2.023, 2.12, -9.855], [2.042, 5.937, -9.856], [-6.056, 8.006, -8.647], [-10.037, 12.017, -8.591], [-1.996, 4.036, -8.543], [-1.996, 8.112, -8.548], [-6.001, 12.019, -8.532], [2.04, 4.025, -8.364], [-4.042, 8.039, -7.17], [-8.035, 12.02, -7.138], [-3.992, 12.022, -7.126], [-4.007, 4.059, -7.114], [-0.024, 4.027, -7.06], [-11.974, 12.03, -7.053], [-8.024, 10.022, -5.696], [-8.02, 14.016, -5.678], [-4.012, 6.055, -5.692], [-4.018, 10.022, -5.696], [0.006, 2.011, -5.66], [-0.007, 6.055, -5.679], [-2.007, 10.033, -4.257], [-6.02, 10.033, -4.257], [2.007, 6.02, -4.257], [-2.007, 6.02, -4.257], [-6.02, 14.047, -4.257], [2.007, 2.007, -4.257], [-6.02, 8.027, -2.838], [-6.02, 12.04, -2.838], [-2.007, 4.013, -2.838], [-2.007, 8.027, -2.838], [-10.033, 12.04, -2.838], [2.007, 4.013, -2.838], [0.0, 8.027, -1.419], [-4.013, 8.027, -1.419], [4.013, 4.013, -1.419], [0.0, 4.013, -1.419], [-4.013, 12.04, -1.419], [-8.027, 12.04, -1.419], [-4.013, 6.02, 0.0], [-4.013, 10.033, 0.0], [0.0, 2.007, 0.0], [0.0, 6.02, 0.0], [-8.027, 10.033, 0.0], [-8.027, 14.047, 0.0], [2.007, 6.02, 1.419], [-2.007, 6.02, 1.419], [-6.02, 14.047, 1.419], [2.007, 2.007, 1.419], [-2.007, 10.033, 1.419], [-6.02, 10.033, 1.419], [-2.007, 4.013, 2.838], [-2.007, 8.027, 2.838], [-10.033, 12.04, 2.838], [2.007, 4.013, 2.838], [-6.02, 8.027, 2.838], [-6.02, 12.04, 2.838], [4.013, 4.013, 4.257], [0.0, 4.013, 4.257], [-4.013, 12.04, 4.257], [-8.027, 12.04, 4.257], [0.0, 8.027, 4.257], [-4.013, 8.027, 4.257], [-0.037, 2.005, 5.692], [0.01, 6.026, 5.697], [-8.029, 10.027, 5.659], [-8.061, 14.054, 5.68], [-4.003, 6.017, 5.696], [-3.982, 10.026, 5.678], [-6.01, 9.964, 7.052], [-10.046, 10.059, 7.059], [1.959, 2.005, 7.112], [-1.991, 6.0, 7.127], [-6.0, 6.028, 7.139], [-2.022, 2.039, 7.17], [-6.026, 12.005, 8.36], [-1.988, 8.007, 8.535], [1.918, 4.008, 8.548], [-10.052, 12.034, 8.54], [-5.998, 8.03, 8.594], [-1.991, 4.051, 8.651], [-7.939, 12.007, 9.848], [-4.127, 12.019, 9.858], [3.928, 3.955, 9.919], [-4.05, 4.06, 10.031], [-3.932, 8.033, 10.03], [0.012, 4.068, 10.152], [-8.076, 10.002, 11.258], [-7.972, 13.959, 11.335], [-4.01, 10.104, 11.394], [-0.018, 1.887, 11.414], [-4.133, 6.038, 11.53], [0.064, 6.18, 11.609], [-9.995, 13.151, 12.499], [-6.076, 9.412, 12.51], [-9.994, 10.629, 12.716], [-2.096, 6.121, 12.929], [-6.146, 6.922, 12.871], [2.188, 6.02, 13.114], [-0.85, 4.214, 14.301], [-3.158, 7.828, 14.637], [-6.218, 10.895, 14.589], [-9.335, 14.005, 14.796], [-9.969, 10.167, 15.454], [-6.918, 7.039, 15.547], [2.831, 5.028, 15.672], [-0.187, 8.045, 15.685], [-7.479, 9.576, 16.553], [-4.473, 6.56, 16.659], [-10.596, 12.563, 16.626], [-1.651, 3.481, 16.712], [0.834, 2.884, 17.863], [-2.125, 5.889, 17.908], [-5.098, 8.937, 17.841], [-8.132, 11.953, 17.776], [-2.654, 2.427, 18.945], [-5.588, 5.477, 18.872], [-8.573, 8.49, 18.777], [-11.647, 11.449, 18.838], [-3.241, 4.814, 20.122], [-6.19, 7.866, 20.06], [-9.192, 10.892, 19.987], [-0.241, 1.802, 20.068], [-0.866, 4.159, 21.311], [-3.831, 7.218, 21.347], [-6.779, 10.302, 21.221], [-9.846, 13.276, 21.173], [-4.332, 3.71, 22.344], [-7.277, 6.808, 22.274], [-10.243, 9.834, 22.199], [-1.286, 0.689, 22.291]]}, "structure_relaxed_in_r2scan": {"lattice_angstrom": [[4.013, 4.013, 0.0], [-12.04, 12.04, 0.0], [-5.357, 4.672, 40.046]], "species": ["Pt", "Pt", "Pt", "Pt", "Te", "Te", "Te", "Te", "Te", "Te", "Te", "Te", "Ge", "Ge", "Ge", "Ge", "Ge", "Ge", "Ge", "Ge", "Ge", "Ge", "Ge", "Ge", "Ge", "Ge", "Ge", "Ge", "Ge", "Ge", "Ge", "Ge", "Ge", "Ge", "Ge", "Ge", "Ge", "Ge", "Ge", "Ge", "Ge", "Ge", "Ge", "Ge", "Ge", "Ge", "Ge", "Ge", "Ge", "Ge", "Ge", "Ge", "Ge", "Ge", "Ge", "Ge", "Ge", "Ge", "Ge", "Ge", "Ge", "Ge", "Ge", "Ge", "Ge", "Ge", "Ge", "Ge", "Ge", "Ge", "Ge", "Ge", "Ge", "Ge", "Ge", "Ge", "Ge", "Ge", "Ge", "Ge", "Ge", "Ge", "Ge", "Ge", "Ge", "Ge", "Ge", "Ge", "Ge", "Ge", "Ge", "Ge", "Ge", "Ge", "Ge", "Ge", "Ge", "Ge", "Ge", "Ge", "Ge", "Ge", "Ge", "Ge", "Ge", "Ge", "Ge", "Ge", "Ge", "Ge", "Ge", "Ge", "Ge", "Ge", "Ge", "Ge", "Ge", "Ge", "Ge", "Ge", "Ge", "Ge", "Ge", "Ge", "Ge", "Ge", "Te", "Te", "Te", "Te", "Te", "Te", "Te", "Te", "Pt", "Pt", "Pt", "Pt", "Te", "Te", "Te", "Te", "Te", "Te", "Te", "Te", "Pt", "Pt", "Pt", "Pt", "Te", "Te", "Te", "Te", "Te", "Te", "Te", "Te"], "cartesian_positions_angstrom": [[-5.54, 7.594, -16.657], [-2.527, 4.542, -16.661], [-8.614, 10.428, -16.57], [0.442, 1.438, -16.509], [-6.086, 10.106, -15.595], [-3.048, 7.161, -15.641], [-9.066, 12.894, -15.457], [-0.155, 3.931, -15.406], [0.057, 7.309, -14.811], [3.121, 4.237, -14.55], [-5.849, 13.093, -14.524], [-6.195, 6.734, -14.25], [-4.046, 7.926, -13.098], [-8.95, 12.165, -12.783], [-4.051, 12.068, -12.891], [-0.651, 3.994, -12.682], [-11.438, 12.089, -12.473], [-3.165, 3.994, -12.495], [-4.16, 9.981, -11.509], [-8.039, 10.118, -11.519], [-3.89, 6.087, -11.411], [-8.093, 14.042, -11.356], [0.068, 5.989, -11.335], [0.019, 2.066, -11.251], [-2.029, 10.033, -10.123], [-6.018, 13.964, -10.01], [-6.077, 10.085, -9.987], [-1.954, 6.1, -9.904], [2.018, 2.129, -9.846], [2.027, 5.935, -9.851], [-6.047, 8.017, -8.63], [-10.039, 12.027, -8.593], [-2.002, 4.029, -8.543], [-1.997, 8.111, -8.537], [-6.006, 12.034, -8.51], [2.04, 4.03, -8.358], [-4.038, 8.048, -7.155], [-8.04, 12.036, -7.13], [-3.991, 12.026, -7.119], [-4.007, 4.055, -7.11], [-0.026, 4.025, -7.064], [-11.975, 12.034, -7.055], [-8.024, 10.03, -5.695], [-8.022, 14.027, -5.673], [-4.01, 6.053, -5.69], [-4.016, 10.029, -5.69], [0.008, 2.012, -5.659], [-0.01, 6.05, -5.679], [-2.007, 10.033, -4.257], [-6.02, 10.033, -4.257], [2.007, 6.02, -4.257], [-2.007, 6.02, -4.257], [-6.02, 14.047, -4.257], [2.007, 2.007, -4.257], [-6.02, 8.027, -2.838], [-6.02, 12.04, -2.838], [-2.007, 4.013, -2.838], [-2.007, 8.027, -2.838], [-10.033, 12.04, -2.838], [2.007, 4.013, -2.838], [0.0, 8.027, -1.419], [-4.013, 8.027, -1.419], [4.013, 4.013, -1.419], [0.0, 4.013, -1.419], [-4.013, 12.04, -1.419], [-8.027, 12.04, -1.419], [-4.013, 6.02, 0.0], [-4.013, 10.033, 0.0], [0.0, 2.007, 0.0], [0.0, 6.02, 0.0], [-8.027, 10.033, 0.0], [-8.027, 14.047, 0.0], [2.007, 6.02, 1.419], [-2.007, 6.02, 1.419], [-6.02, 14.047, 1.419], [2.007, 2.007, 1.419], [-2.007, 10.033, 1.419], [-6.02, 10.033, 1.419], [-2.007, 4.013, 2.838], [-2.007, 8.027, 2.838], [-10.033, 12.04, 2.838], [2.007, 4.013, 2.838], [-6.02, 8.027, 2.838], [-6.02, 12.04, 2.838], [4.013, 4.013, 4.257], [0.0, 4.013, 4.257], [-4.013, 12.04, 4.257], [-8.027, 12.04, 4.257], [0.0, 8.027, 4.257], [-4.013, 8.027, 4.257], [-0.035, 2.004, 5.691], [0.002, 6.022, 5.692], [-8.032, 10.026, 5.66], [-8.057, 14.057, 5.68], [-4.011, 6.017, 5.696], [-3.993, 10.028, 5.675], [-6.014, 9.966, 7.056], [-10.044, 10.058, 7.065], [1.963, 2.003, 7.112], [-1.996, 5.997, 7.124], [-6.016, 6.03, 7.134], [-2.031, 2.033, 7.158], [-6.032, 12.004, 8.359], [-2.002, 8.01, 8.52], [1.917, 4.007, 8.541], [-10.05, 12.037, 8.541], [-6.008, 8.031, 8.597], [-2.002, 4.04, 8.638], [-7.939, 12.017, 9.846], [-4.135, 12.023, 9.854], [3.932, 3.965, 9.903], [-4.068, 4.068, 10.004], [-3.936, 8.025, 10.017], [-0.006, 4.039, 10.131], [-8.087, 10.015, 11.25], [-7.996, 13.978, 11.325], [-4.013, 10.096, 11.373], [-0.069, 1.887, 11.415], [-4.113, 6.035, 11.528], [0.029, 6.163, 11.536], [-10.012, 13.196, 12.486], [-6.079, 9.428, 12.484], [-10.014, 10.683, 12.676], [-2.067, 6.069, 12.92], [-6.154, 6.943, 12.809], [2.101, 6.053, 13.098], [-0.775, 4.191, 14.283], [-3.109, 7.823, 14.591], [-6.209, 10.895, 14.577], [-9.3, 13.997, 14.791], [-9.942, 10.187, 15.402], [-6.881, 7.038, 15.494], [2.852, 5.059, 15.62], [-0.136, 8.047, 15.638], [-7.449, 9.572, 16.53], [-4.447, 6.559, 16.638], [-10.546, 12.57, 16.642], [-1.634, 3.515, 16.687], [0.829, 2.896, 17.827], [-2.104, 5.912, 17.877], [-5.077, 8.912, 17.825], [-8.074, 11.94, 17.756], [-2.632, 2.455, 18.912], [-5.545, 5.475, 18.839], [-8.559, 8.51, 18.753], [-11.615, 11.464, 18.807], [-3.214, 4.814, 20.102], [-6.179, 7.846, 20.038], [-9.171, 10.908, 19.964], [-0.24, 1.798, 20.039], [-0.862, 4.145, 21.284], [-3.822, 7.22, 21.328], [-6.764, 10.276, 21.202], [-9.876, 13.266, 21.153], [-4.309, 3.71, 22.316], [-7.26, 6.772, 22.238], [-10.237, 9.847, 22.18], [-1.289, 0.686, 22.274]]}}, {"contact_face": "(10-10)", "contact_strains_percent": [3.0, -6.5], "area_angstrom2": 64.4, "formula": "Ge63Pt12Te23", "electron_barrier_eV": 0.36, "hole_barrier_eV": 0.29, "interface_energy_J_per_m2": 0.82, "rough_electron_barriers_at_the_semiconductors_upper_and_lower_faces_from_the_field_in_its_middle_eV": [0.05, 0.67], "k_mesh": [6, 2, 1], "largest_force_eV_per_angstrom": 0.034, "relaxation_settled": true, "thickest_mixed_layer_angstrom": 1.5, "contact_atoms": 35, "contact_atoms_over_3.6_angstrom_from_the_semiconductors": 21, "structure_from_the_learned_potential": {"lattice_angstrom": [[4.013, 4.013, 0.0], [-8.027, 8.027, 0.0], [-0.549, 1.23, 37.02]], "species": ["Te", "Te", "Te", "Te", "Te", "Te", "Pt", "Pt", "Pt", "Ge", "Ge", "Ge", "Ge", "Ge", "Ge", "Ge", "Ge", "Ge", "Ge", "Ge", "Ge", "Ge", "Ge", "Ge", "Ge", "Ge", "Ge", "Ge", "Ge", "Ge", "Ge", "Ge", "Ge", "Ge", "Ge", "Ge", "Ge", "Ge", "Ge", "Ge", "Ge", "Ge", "Ge", "Ge", "Ge", "Ge", "Ge", "Ge", "Ge", "Ge", "Ge", "Ge", "Ge", "Ge", "Ge", "Ge", "Ge", "Ge", "Ge", "Ge", "Ge", "Ge", "Ge", "Ge", "Ge", "Ge", "Ge", "Ge", "Ge", "Ge", "Ge", "Te", "Te", "Ge", "Te", "Te", "Te", "Pt", "Pt", "Pt", "Te", "Te", "Te", "Te", "Te", "Te", "Pt", "Pt", "Pt", "Te", "Te", "Te", "Te", "Te", "Te", "Pt", "Pt", "Pt"], "cartesian_positions_angstrom": [[3.464, 4.015, -14.93], [-1.889, 9.287, -14.8], [0.815, 6.527, -14.697], [-5.452, 8.76, -13.763], [-2.42, 5.755, -13.732], [0.271, 3.432, -13.107], [-3.127, 8.09, -12.621], [2.888, 3.228, -12.439], [-0.201, 5.927, -12.006], [-0.748, 8.265, -12.022], [-0.271, 1.356, -11.438], [-3.683, 9.896, -11.143], [-3.909, 6.37, -11.008], [1.675, 5.999, -10.254], [1.912, 2.011, -10.164], [-1.742, 5.922, -9.992], [-5.895, 6.17, -9.587], [1.864, 4.033, -8.695], [-1.997, 3.889, -8.626], [-1.879, 7.972, -8.485], [-5.999, 8.239, -8.4], [3.906, 4.056, -7.175], [-0.03, 3.95, -7.145], [-3.919, 4.009, -7.076], [-3.938, 8.058, -7.072], [-0.019, 1.992, -5.68], [0.003, 5.981, -5.7], [-4.001, 6.028, -5.673], [-4.004, 10.086, -5.693], [-2.007, 10.033, -4.257], [2.007, 2.007, -4.257], [2.007, 6.02, -4.257], [-2.007, 6.02, -4.257], [-6.02, 8.027, -2.838], [2.007, 4.013, -2.838], [-2.007, 4.013, -2.838], [-2.007, 8.027, -2.838], [0.0, 8.027, -1.419], [-4.013, 8.027, -1.419], [4.013, 4.013, -1.419], [0.0, 4.013, -1.419], [-4.013, 6.02, 0.0], [-4.013, 10.033, 0.0], [0.0, 2.007, 0.0], [0.0, 6.02, 0.0], [2.007, 6.02, 1.419], [-2.007, 6.02, 1.419], [-2.007, 10.033, 1.419], [2.007, 2.007, 1.419], [-2.007, 4.013, 2.838], [-2.007, 8.027, 2.838], [-6.02, 8.027, 2.838], [2.007, 4.013, 2.838], [4.013, 4.013, 4.257], [0.0, 4.013, 4.257], [0.0, 8.027, 4.257], [-4.013, 8.027, 4.257], [-0.059, 2.007, 5.672], [0.016, 6.024, 5.724], [-3.977, 6.009, 5.684], [-4.023, 10.033, 5.683], [-6.085, 9.976, 7.049], [-5.994, 6.011, 7.074], [-1.994, 5.976, 7.163], [-1.996, 1.988, 7.201], [1.959, 3.889, 8.524], [-2.124, 8.045, 8.524], [-5.991, 8.008, 8.533], [-1.894, 4.004, 8.67], [-4.075, 8.605, 10.038], [0.153, 4.139, 10.164], [-4.104, 4.438, 10.112], [-4.017, 11.413, 10.183], [0.669, 6.1, 11.618], [-1.969, 5.669, 12.5], [0.448, 2.756, 12.551], [-4.764, 8.088, 12.617], [-5.206, 10.424, 13.758], [-2.472, 7.818, 13.884], [0.212, 5.094, 13.89], [2.592, 4.748, 14.952], [-0.124, 7.486, 15.02], [-2.831, 10.195, 14.934], [-0.758, 4.148, 16.34], [-3.426, 6.867, 16.334], [-6.082, 9.556, 16.301], [-1.003, 6.594, 17.437], [-3.662, 9.306, 17.407], [1.694, 3.936, 17.416], [1.416, 6.342, 18.573], [-1.234, 9.04, 18.547], [-3.905, 11.72, 18.568], [-1.879, 5.713, 19.855], [-4.498, 8.432, 19.849], [0.773, 3.073, 19.825], [-2.087, 8.118, 21.006], [-4.843, 10.844, 20.981], [0.484, 5.423, 21.036]]}, "structure_relaxed_in_r2scan": {"lattice_angstrom": [[4.013, 4.013, 0.0], [-8.027, 8.027, 0.0], [-0.514, 1.392, 36.986]], "species": ["Te", "Te", "Te", "Te", "Te", "Te", "Pt", "Pt", "Pt", "Ge", "Ge", "Ge", "Ge", "Ge", "Ge", "Ge", "Ge", "Ge", "Ge", "Ge", "Ge", "Ge", "Ge", "Ge", "Ge", "Ge", "Ge", "Ge", "Ge", "Ge", "Ge", "Ge", "Ge", "Ge", "Ge", "Ge", "Ge", "Ge", "Ge", "Ge", "Ge", "Ge", "Ge", "Ge", "Ge", "Ge", "Ge", "Ge", "Ge", "Ge", "Ge", "Ge", "Ge", "Ge", "Ge", "Ge", "Ge", "Ge", "Ge", "Ge", "Ge", "Ge", "Ge", "Ge", "Ge", "Ge", "Ge", "Ge", "Ge", "Ge", "Ge", "Te", "Te", "Ge", "Te", "Te", "Te", "Pt", "Pt", "Pt", "Te", "Te", "Te", "Te", "Te", "Te", "Pt", "Pt", "Pt", "Te", "Te", "Te", "Te", "Te", "Te", "Pt", "Pt", "Pt"], "cartesian_positions_angstrom": [[3.426, 3.82, -14.877], [-1.907, 9.156, -14.886], [0.773, 6.416, -14.74], [-5.439, 8.647, -13.681], [-2.412, 5.626, -13.721], [0.237, 3.373, -13.015], [-3.012, 8.034, -12.654], [2.842, 3.047, -12.355], [-0.244, 5.858, -11.901], [-0.65, 8.213, -11.999], [-0.4, 1.289, -11.386], [-3.358, 10.002, -11.383], [-3.856, 6.371, -11.002], [1.607, 5.988, -10.178], [1.76, 2.069, -10.195], [-1.756, 5.91, -9.917], [-5.837, 6.174, -9.569], [1.814, 4.032, -8.64], [-2.018, 3.882, -8.565], [-1.905, 7.964, -8.466], [-5.964, 8.291, -8.455], [3.929, 4.074, -7.207], [-0.049, 3.95, -7.083], [-3.953, 4.029, -7.051], [-3.954, 8.08, -7.064], [-0.02, 1.978, -5.665], [-0.007, 5.997, -5.683], [-4.007, 6.048, -5.665], [-3.996, 10.106, -5.699], [-2.007, 10.033, -4.257], [2.007, 2.007, -4.257], [2.007, 6.02, -4.257], [-2.007, 6.02, -4.257], [-6.02, 8.027, -2.838], [2.007, 4.013, -2.838], [-2.007, 4.013, -2.838], [-2.007, 8.027, -2.838], [0.0, 8.027, -1.419], [-4.013, 8.027, -1.419], [4.013, 4.013, -1.419], [0.0, 4.013, -1.419], [-4.013, 6.02, 0.0], [-4.013, 10.033, 0.0], [0.0, 2.007, 0.0], [0.0, 6.02, 0.0], [2.007, 6.02, 1.419], [-2.007, 6.02, 1.419], [-2.007, 10.033, 1.419], [2.007, 2.007, 1.419], [-2.007, 4.013, 2.838], [-2.007, 8.027, 2.838], [-6.02, 8.027, 2.838], [2.007, 4.013, 2.838], [4.013, 4.013, 4.257], [0.0, 4.013, 4.257], [0.0, 8.027, 4.257], [-4.013, 8.027, 4.257], [-0.048, 2.007, 5.663], [0.018, 6.026, 5.705], [-3.982, 6.01, 5.678], [-4.012, 10.034, 5.676], [-6.07, 9.975, 7.04], [-5.994, 5.996, 7.076], [-1.983, 5.986, 7.133], [-2.0, 1.993, 7.17], [1.926, 3.903, 8.485], [-2.124, 8.037, 8.527], [-5.939, 8.008, 8.507], [-1.871, 4.011, 8.626], [-4.066, 8.681, 10.043], [0.145, 4.2, 10.161], [-4.064, 4.466, 10.07], [-4.016, 11.567, 10.113], [0.756, 6.146, 11.604], [-1.933, 5.677, 12.452], [0.459, 2.758, 12.514], [-4.786, 8.083, 12.608], [-5.212, 10.398, 13.765], [-2.494, 7.783, 13.86], [0.223, 5.09, 13.832], [2.567, 4.708, 14.926], [-0.145, 7.469, 14.969], [-2.851, 10.148, 14.935], [-0.78, 4.158, 16.343], [-3.44, 6.851, 16.315], [-6.119, 9.531, 16.279], [-1.002, 6.606, 17.395], [-3.709, 9.272, 17.384], [1.665, 3.926, 17.38], [1.439, 6.357, 18.469], [-1.26, 9.043, 18.469], [-3.947, 11.688, 18.494], [-1.824, 5.754, 19.839], [-4.494, 8.438, 19.854], [0.804, 3.116, 19.828], [-2.078, 8.143, 20.959], [-4.839, 10.846, 20.962], [0.531, 5.465, 21.003]]}}], "notes_on_the_results": {"notes": ["at electron barriers under 0.28 eV the Fermi level is inside r²SCAN's own conduction band, whose electrons may hold the barrier up", "at hole barriers under 0.02 eV the Fermi level is inside r²SCAN's own valence band, whose holes may hold the barrier up", "in 1 of its 4 cells the two crystals have mixed, so the interface isn't abrupt: the barrier there is that of the mixed layer found, and not of the contact's own crystal and face, and the interface energy includes the heat of that reaction, as far as this thin cell and short search let it go", "the search could add or remove atoms at the chemical potentials given, as if from a reservoir, and the interface energy includes what that gained; had the two crystals been their only source, with pure elements left over, the same cells would give 0.83 J/m², or less if those elements reacted in turn"]}, "run_times": ["structure search with the learned potential PET-MAD, 4 runs (98 to 158 atoms): 560 to 665 s each on 16 vCPUs (AMD EPYC).", "r²SCAN relaxation in our DFT code, 4 runs (98 to 158 atoms): 193 to 366 s each on 16 vCPUs (AMD EPYC, Intel Xeon).", "r²SCAN single point in our DFT code (125 atoms): 349 s on 60 vCPUs (AMD EPYC).", "r²SCAN single point in our DFT code, 2 runs (98 to 121 atoms): 100 to 242 s each on 16 vCPUs (AMD EPYC).", "r²SCAN single point in our DFT code (158 atoms): 122 s on 60 vCPUs (AMD EPYC)."]}